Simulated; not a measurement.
{"formula": "C6H11ClNO2Rh", "space_group": "P-1", "property": "relaxed structure and formation energy", "method": {"name": "r²SCAN+rVV10", "program": "dft", "known_error": "On molecular and organic crystals with hydrogen in our tests, none with a Hubbard U, it put 14 formation energies 0.1 eV per atom below their measured enthalpies, and made volumes 5% too small, on average. Its competing phases and elements may have used any of our builds. Put on one zero, their energies agreed within 0.13 meV per atom in nine of ten, but about one magnetic run in fifty ended in another state."}, "notes": ["The hull is built from a list of measured and predicted phases of these elements, in the same method. Most of those were relaxed by a learned potential and then loosely by DFT, which in a few left the potential's cell as it was.", "In our tests the cohesive energies of 22 transition metals missed by 0.4 eV per atom on average, and a compound carries its elements' errors in proportion.", "The formation energy leaves out zero-point energy, which matters with so much hydrogen, and in our tests those of compounds rich in N–H bonds lay 0.06 to 0.19 eV per atom below their measured enthalpies.", "The cohesive energy is relative to free atoms, and not to free molecules.", "An organic compound can lie far above the hull and still keep, since its bonds change only over high barriers.", "The groups are judged by their atoms' distances, and leave out bonds to metals.", "A label such as H1 counts that element's sites, in the structure's order.", "The formation energy is relative to N₂ molecules, H₂ molecules, fcc Rh, graphite, O₂ molecules and Cl₂ molecules.", "Our list of phases has no other structure of this formula, so none was compared.", "In a crystal of molecules, the gap in r²SCAN+rVV10 was typically 35 to 45% narrower than by G₀W₀ in our tests."], "structure": {"cell": {"a": 7.021, "b": 7.297, "c": 10.33, "alpha": 80.66, "beta": 83.06, "gamma": 61.49}, "sites": [["N", "2i", 0.1336, 0.261, 0.1914], ["H", "2i", 0.0582, 0.0756, 0.8522], ["H", "2i", 0.1351, 0.8183, 0.9319], ["H", "2i", 0.0931, 0.3444, 0.1003], ["H", "2i", 0.1885, 0.86, 0.7606], ["H", "2i", 0.2062, 0.9561, 0.2769], ["H", "2i", 0.2128, 0.5495, 0.2801], ["H", "2i", 0.2688, 0.9793, 0.1065], ["H", "2i", 0.2905, 0.5428, 0.1105], ["H", "2i", 0.395, 0.1518, 0.3119], ["H", "2i", 0.4667, 0.1504, 0.1423], ["H", "2i", 0.4909, 0.4414, 0.2273], ["Rh", "2i", 0.128, 0.5449, 0.6845], ["C", "2i", 0.0133, 0.7329, 0.5394], ["C", "2i", 0.0713, 0.9236, 0.8419], ["C", "2i", 0.1469, 0.0536, 0.1839], ["C", "2i", 0.3343, 0.4563, 0.2082], ["C", "2i", 0.3469, 0.2419, 0.2155], ["C", "2i", 0.3591, 0.3651, 0.5856], ["O", "2i", 0.0591, 0.1485, 0.5513], ["O", "2i", 0.4963, 0.7489, 0.4741], ["Cl", "2i", 0.2664, 0.315, 0.8772]], "relaxed_in": "r²SCAN+rVV10", "before_relaxation": {"source": "a measured one from the Crystallography Open Database", "space_group": "P-1", "cell": {"a": 7.205, "b": 7.475, "c": 10.77, "alpha": 79.19, "beta": 76.43, "gamma": 61.2}, "sites": [["N", "2i", 0.1335, 0.2755, 0.1851], ["H", "2i", 0.0438, 0.0533, 0.8321], ["H", "2i", 0.1002, 0.8359, 0.9128], ["H", "2i", 0.112, 0.331, 0.108], ["H", "2i", 0.1723, 0.8473, 0.7604], ["H", "2i", 0.1908, 0.9874, 0.2664], ["H", "2i", 0.2328, 0.5464, 0.2527], ["H", "2i", 0.2639, 0.9971, 0.1139], ["H", "2i", 0.2842, 0.5437, 0.1], ["H", "2i", 0.3846, 0.1889, 0.2784], ["H", "2i", 0.456, 0.1778, 0.1264], ["H", "2i", 0.4765, 0.4546, 0.18], ["Rh", "2i", 0.1306, 0.5284, 0.6868], ["C", "2i", 0.0353, 0.7087, 0.5472], ["C", "2i", 0.06, 0.9155, 0.8316], ["C", "2i", 0.1498, 0.0691, 0.1847], ["C", "2i", 0.3334, 0.4696, 0.1805], ["C", "2i", 0.344, 0.2601, 0.1944], ["C", "2i", 0.3624, 0.3437, 0.582], ["O", "2i", 0.0219, 0.1793, 0.5389], ["O", "2i", 0.4969, 0.7725, 0.4802], ["Cl", "2i", 0.2532, 0.3066, 0.8669]]}}, "values": {"formation_energy_eV_per_atom": -0.364, "energy_above_hull_meV_per_atom": 163, "cohesive_energy_eV_per_atom": 4.44, "band_gap_eV": 3.09, "gap_is_direct": true, "least_direct_gap_eV": 3.09, "density_g_per_cm3": 1.94, "volume_Å3_per_atom": 10.42, "magnetic_order": "none", "covalent_groups_of_non_metals_per_formula_unit": {"C4H11N": 1, "CO": 2}, "dimensions_of_bonding": 0, "is_polar": false, "nearest_neighbours_Å": {"N–H": 1.02, "H–C": 1.09, "C–O": 1.15, "Rh–C": 1.83, "Rh–Cl": 2.35}, "neighbours": {"N": "1 H at 1.02 Å, 2 C at 1.48 Å (C–N–C 112°) and 1 Rh at 2.14 Å", "H1, H2, H4, H5, H6, H7, H8, H9, H10 and H11": "1 C at 1.09 to 1.10 Å", "H3": "1 N at 1.02 Å, facing 1 Cl at 2.46 Å (N–H···Cl 136°)", "Rh": "2 C at 1.83 and 1.84 Å (92° apart), 1 N at 2.14 Å and 1 Cl at 2.35 Å [RhC₂NCl square, uneven bonds]", "C1 and C6": "1 O at 1.15 Å and 1 Rh at 1.83 to 1.84 Å (O–C–Rh 179 to 180°)", "C2 and C4": "3 H at 1.09 Å and 1 C at 1.51 Å", "C3 and C5": "2 H at 1.09 to 1.10 Å (107° apart), 1 N at 1.48 Å and 1 C at 1.51 Å (N–C–C 111°)", "O1 and O2": "1 C at 1.15 Å", "Cl": "1 Rh at 2.35 Å"}, "lowest_mixture_of_other_formulas": [{"formula": "H2O", "space_group": "R-3", "share_of_atoms": 0.273, "formation_energy_eV_per_atom": -1.067, "structure_is_from": "the Materials Project"}, {"formula": "NH4Cl", "space_group": "P-43m", "share_of_atoms": 0.273, "formation_energy_eV_per_atom": -0.706, "structure_is_from": "the Materials Project"}, {"formula": "C", "share_of_atoms": 0.239}, {"formula": "CH4", "space_group": "I-43m", "share_of_atoms": 0.171, "formation_energy_eV_per_atom": -0.258, "structure_is_from": "the Materials Project"}, {"formula": "Rh", "share_of_atoms": 0.045}], "energy_above_that_mixture_meV_per_atom": 163}, "measured": ["Measured at 180 K: a = 7.205 Å, b = 7.475 Å, c = 10.770 Å, α = 79.19°, β = 76.43° and γ = 61.20° (Adcock et al., Inorganic Chemistry, 2012; COD 4329975). The relaxed volume is 6.9% smaller. In the measured cell, the relaxed fractional coordinates put every atom but H within 0.30 Å of its measured place, and every H within 0.53 Å. A measured place of H is often rough, above all where it was found with X-rays, which hardly see H and put it too near the atom that it is bonded to.", "Measured: volume 11.19 Å³/atom (180 K, diffraction)."], "notes_on_the_results": {"notes": ["DFT reaches this structure both by itself and after a learned potential has taken the relaxation's first steps. No distortion of lower symmetry was looked for, except any that an order of spins or orbitals brings, so the crystal may be unstable against one.", "Its volume ends 7% smaller than in the measured structure from which it began. The calculation leaves out thermal and zero-point expansion.", "The strongest bonds, judged by their lengths, form separate RhC₆O₂NH₁₁Cl groups, and the shortest contact between those is H–H at 2.27 Å. Between atoms other than H it is O–O at 3.03 Å.", "No moments survive from a start with parallel spins.", "The band gap is direct, at the zone-boundary point k = (0.5, 0.5, 0). The valence bands are as high at the zone-boundary point k = (0.5, 0.5, 0.5), to within 0.01 eV. Here k is in the reciprocal axes of the conventional cell."]}, "run_times": {"relaxation_and_ground_state": ["The learned potential PET-MAD, first guess at the structure, which DFT may not use (44 atoms): 36 s on 4 vCPUs (AMD EPYC).", "r²SCAN+rVV10 single point, 2 runs (44 atoms, 24 k-points, spin-polarised): 11 to 16 s each on 16 vCPUs (AMD EPYC).", "r²SCAN+rVV10 relaxation, 5 runs (44 atoms): from 9 s (24 k-points, 2 steps) to 32 s (24 k-points, 16 steps) on 16 vCPUs (AMD EPYC), summing to 95 s.", "r²SCAN+rVV10 single point with band energies, 2 runs (44 atoms, 24 k-points): 12 s (bands at 16 k-points) and 14 s (bands at 88 k-points) on 16 vCPUs (AMD EPYC).", "Together these used 42 vCPU-minutes."]}}